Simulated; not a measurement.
{"material": "amorphous Si₀.₇Sr₀.₃O₁.₂₄N₀.₃₁ on GaN", "family": "amorphous insulators on GaN and silicon carbide", "design": {"channel": "GaN", "host": "Si", "guest": "Sr", "share": 0.3, "nitrogen": 0.2}, "what": "one cell of amorphous Si₀.₇Sr₀.₃O₁.₂₄N₀.₃₁", "formula": "Sr14N14O57Si32", "method": "Quenched from the melt with the learned potential PET-MAD, which also gave the vibrations, and relaxed with its cell in r²SCAN (our DFT code). The gap with vibrations is from one snapshot, so its difference from the gap at rest is noisy. A gap is at Γ. It passes over one filled level for every 20 anions, and up to as many empty ones that are spread over fewer than ten atoms. The optical permittivity is from r²SCAN in VASP.", "check_against_measurements": {"summary": "Barriers for holes were compared with 18 photoemission values from three groups, mostly of simple oxides on GaN. A change of insulator within one group's values was 0.63 eV off, against 1.03 eV for predicting no change, but among the metal oxides alone it was hardly better than predicting no change. Barriers for electrons failed the same check (1.6 eV off, no better than no change), and oxynitrides, the interface's own dipole and the other properties are unchecked.", "properties": {"barrier for holes": {"bar": "missed, with an error in a change of 0.63 eV, where 0.5 was allowed and predicting no change gives 1.03", "least_change_taken_as_resolved": "0.65 eV"}}, "failed": {"barrier for electrons": "an error in a change of 1.63 eV, against a bar of 0.50 and 1.60 for predicting no change"}}, "known_limit": "Against 12 measured cases on GaN and SiC, ten of this method's conduction edges were within about 0.8 eV, as often high as low. MgO's was about 3 eV too low, and that of an oxide of Al and Ti 1.5 eV too high. So a change in the barrier for electrons between insulators was no better than predicting none.", "caveats": ["By our own rule, a cell is partly crystallised if its cations' strongest Bragg peak is over half a perfect crystal's. Glassy ones have 0.15 to 0.4 of it, and some lie between.", "The hybrid's gaps of these glasses can miss those of real films by about 2 eV either way. Silica's is 9.9 eV against a measured 8.9 (Afanas'ev and Stesmans, 2000), and MgO's barriers on GaN are 2.3 eV for holes and 0.1 for electrons, against a measured 1.2 and 2.8 (Supardan and colleagues, 2019)."], "quench_ps": 13.8, "partly_crystallised": false, "density_g_cm3": 2.942, "optical_permittivity_zz": 2.591, "gap_ev": {"r2scan": 3.856, "hse06": 4.766, "dielectric_dependent_pbe0": 6.705, "dielectric_dependent_pbe0_with_vibrations": 6.513}, "cations": {"Si": {"anions_around": 3.969, "median_bond_angstrom": 1.657}, "Sr": {"anions_around": 6.643, "median_bond_angstrom": 2.629}}, "largest_force_left_ev_angstrom": 0.057, "structure_from_learned_potential": {"lattice_angstrom": [[12.215, 0.0, 0.0], [0.0, 12.215, 0.0], [0.0, 0.0, 12.215]], "sites_fractional": [["Si", 0.1991, 0.2405, 0.6523], ["O", 0.0753, 0.5064, 0.5874], ["Si", 0.1093, 0.4582, 0.0868], ["O", 0.8179, 0.0181, 0.5486], ["O", 0.9204, 0.3563, 0.35], ["O", 0.7929, 0.1801, 0.7041], ["O", 0.2371, 0.4204, 0.0724], ["Si", 0.8702, 0.2211, 0.0346], ["O", 0.5068, 0.2817, 0.7007], ["Si", 0.2009, 0.6762, 0.1388], ["O", 0.7028, 0.3725, 0.359], ["Sr", 0.4612, 0.7611, 0.2013], ["N", 0.5811, 0.818, 0.8074], ["N", 0.6238, 0.4242, 0.8958], ["Sr", 0.6103, 0.222, 0.8473], ["O", 0.437, 0.434, 0.5794], ["O", 0.0518, 0.3727, 0.172], ["O", 0.3543, 0.9752, 0.8094], ["O", 0.5655, 0.1715, 0.3637], ["O", 0.8255, 0.5332, 0.2778], ["O", 0.1647, 0.049, 0.3904], ["O", 0.5114, 0.6239, 0.899], ["O", 0.2936, 0.989, 0.0185], ["O", 0.6968, 0.4596, 0.1146], ["O", 0.8804, 0.0976, 0.9938], ["Si", 0.953, 0.4167, 0.9049], ["Sr", 0.9644, 0.143, 0.8017], ["O", 0.2034, 0.0846, 0.1752], ["Si", 0.3891, 0.945, 0.9351], ["Si", 0.1625, 0.5694, 0.5139], ["Sr", 0.8531, 0.9377, 0.3114], ["O", 0.0939, 0.262, 0.7279], ["Sr", 0.6003, 0.3209, 0.523], ["O", 0.4238, 0.0826, 0.1595], ["O", 0.5601, 0.7702, 0.4006], ["O", 0.7765, 0.7915, 0.4259], ["Si", 0.7123, 0.7486, 0.1161], ["Si", 0.5055, 0.4912, 0.9047], ["O", 0.6581, 0.6607, 0.2112], ["O", 0.9821, 0.8929, 0.4746], ["O", 0.6453, 0.9629, 0.396], ["Si", 0.7221, 0.4164, 0.9859], ["Si", 0.1083, 0.0716, 0.2681], ["O", 0.7097, 0.9859, 0.7379], ["Sr", 0.6308, 0.2708, 0.2], ["O", 0.2066, 0.5101, 0.3984], ["N", 0.1706, 0.2511, 0.5198], ["N", 0.0572, 0.4832, 0.9631], ["Si", 0.2439, 0.0038, 0.7404], ["N", 0.4892, 0.6546, 0.596], ["Si", 0.2809, 0.7222, 0.9627], ["N", 0.4003, 0.6097, 0.4142], ["O", 0.0219, 0.7767, 0.7692], ["Si", 0.0885, 0.8903, 0.7282], ["Si", 0.3009, 0.5709, 0.3273], ["Si", 0.4153, 0.3719, 0.7003], ["Sr", 0.1668, 0.4924, 0.7739], ["Si", 0.9018, 0.8499, 0.7766], ["Si", 0.537, 0.7543, 0.9206], ["N", 0.6098, 0.7802, 0.0346], ["O", 0.7509, 0.2822, 0.0094], ["Si", 0.5206, 0.1023, 0.0691], ["Si", 0.7374, 0.0791, 0.6401], ["Si", 0.3433, 0.4973, 0.0945], ["O", 0.2878, 0.3349, 0.6968], ["O", 0.8394, 0.4706, 0.9558], ["O", 0.6393, 0.0786, 0.1202], ["O", 0.8064, 0.6481, 0.0877], ["N", 0.0509, 0.1906, 0.3172], ["O", 0.7829, 0.8522, 0.1516], ["O", 0.0261, 0.981, 0.2224], ["N", 0.6271, 0.1171, 0.5681], ["O", 0.4195, 0.4567, 0.8044], ["N", 0.1662, 0.7711, 0.0427], ["O", 0.6357, 0.8525, 0.5866], ["O", 0.2563, 0.1236, 0.6923], ["O", 0.2471, 0.6746, 0.8457], ["Si", 0.9477, 0.9862, 0.5579], ["N", 0.2025, 0.901, 0.655], ["Sr", 0.2013, 0.8556, 0.4354], ["Sr", 0.0744, 0.958, 0.0287], ["Sr", 0.7224, 0.9582, 0.9854], ["O", 0.2492, 0.6841, 0.2665], ["O", 0.518, 0.2228, 0.0215], ["Sr", 0.9171, 0.6801, 0.5199], ["Sr", 0.9634, 0.3532, 0.5928], ["O", 0.4468, 0.4592, 0.0237], ["O", 0.7974, 0.7924, 0.7172], ["O", 0.8899, 0.238, 0.1664], ["O", 0.9539, 0.2877, 0.9528], ["O", 0.1058, 0.5805, 0.1491], ["O", 0.2741, 0.5734, 0.596], ["O", 0.8921, 0.8698, 0.9054], ["O", 0.1336, 0.983, 0.8274], ["O", 0.0086, 0.1039, 0.5321], ["Si", 0.6709, 0.8546, 0.7159], ["Si", 0.6606, 0.8384, 0.4565], ["O", 0.5013, 0.012, 0.9656], ["N", 0.3164, 0.6312, 0.0681], ["Sr", 0.3743, 0.7715, 0.7111], ["N", 0.9632, 0.952, 0.6954], ["Si", 0.7474, 0.5654, 0.1781], ["O", 0.953, 0.4273, 0.7763], ["Si", 0.1047, 0.1593, 0.4502], ["Si", 0.9822, 0.2921, 0.2516], ["Si", 0.6063, 0.0803, 0.4429], ["Si", 0.4025, 0.5604, 0.5504], ["N", 0.3993, 0.8067, 0.9479], ["O", 0.3576, 0.4972, 0.2293], ["O", 0.3223, 0.9022, 0.2237], ["O", 0.1141, 0.6869, 0.4836], ["Si", 0.3137, 0.01, 0.1534], ["Sr", 0.9788, 0.6741, 0.9797], ["O", 0.8358, 0.4883, 0.4938], ["Si", 0.8149, 0.4385, 0.375], ["Si", 0.4598, 0.7265, 0.4803], ["O", 0.3795, 0.8261, 0.5028]]}, "structure_after_r2scan": {"lattice_angstrom": [[12.181, -0.044, -0.028], [-0.044, 12.55, 0.164], [-0.028, 0.164, 11.942]], "sites_fractional": [["Si", 0.2012, 0.2423, 0.6542], ["O", 0.0741, 0.5184, 0.5925], ["Si", 0.1043, 0.4607, 0.0868], ["O", 0.817, 0.0298, 0.5479], ["O", 0.9173, 0.3469, 0.3562], ["O", 0.7803, 0.1721, 0.7157], ["O", 0.232, 0.4229, 0.075], ["Si", 0.8657, 0.223, 0.033], ["O", 0.4997, 0.2868, 0.7023], ["Si", 0.1979, 0.6719, 0.1352], ["O", 0.701, 0.3709, 0.364], ["Sr", 0.4542, 0.764, 0.2023], ["N", 0.5847, 0.8122, 0.8102], ["N", 0.6172, 0.4243, 0.8937], ["Sr", 0.6083, 0.2249, 0.8489], ["O", 0.4346, 0.4413, 0.5792], ["O", 0.0428, 0.3772, 0.1723], ["O", 0.3598, 0.9765, 0.8092], ["O", 0.5694, 0.1635, 0.3601], ["O", 0.8326, 0.5196, 0.2684], ["O", 0.169, 0.0564, 0.3918], ["O", 0.5095, 0.6225, 0.9051], ["O", 0.2973, 0.9822, 0.0211], ["O", 0.6939, 0.4563, 0.1121], ["O", 0.8726, 0.1034, 0.993], ["Si", 0.9507, 0.4163, 0.9009], ["Sr", 0.9611, 0.1444, 0.8023], ["O", 0.2111, 0.0878, 0.1732], ["Si", 0.3931, 0.9403, 0.9374], ["Si", 0.1624, 0.5807, 0.5172], ["Sr", 0.8537, 0.9401, 0.3052], ["O", 0.0931, 0.2584, 0.7271], ["Sr", 0.5791, 0.3059, 0.5133], ["O", 0.4327, 0.0607, 0.1695], ["O", 0.5634, 0.771, 0.3962], ["O", 0.7807, 0.794, 0.4257], ["Si", 0.7124, 0.7403, 0.1203], ["Si", 0.5023, 0.4928, 0.9065], ["O", 0.6627, 0.6496, 0.2168], ["O", 0.9816, 0.9098, 0.4689], ["O", 0.6476, 0.9607, 0.3958], ["Si", 0.719, 0.416, 0.9821], ["Si", 0.1124, 0.0783, 0.2658], ["O", 0.7147, 0.9757, 0.74], ["Sr", 0.6392, 0.2643, 0.1979], ["O", 0.2036, 0.5188, 0.4032], ["N", 0.178, 0.2532, 0.5169], ["N", 0.0529, 0.4856, 0.9594], ["Si", 0.2488, 0.0101, 0.7401], ["N", 0.4902, 0.6589, 0.5982], ["Si", 0.2797, 0.7214, 0.9576], ["N", 0.4017, 0.6145, 0.413], ["O", 0.0276, 0.7873, 0.7682], ["Si", 0.0922, 0.9002, 0.7256], ["Si", 0.3001, 0.5741, 0.3287], ["Si", 0.4114, 0.3776, 0.7017], ["Sr", 0.1723, 0.496, 0.7775], ["Si", 0.906, 0.8554, 0.7758], ["Si", 0.5366, 0.7495, 0.9246], ["N", 0.6058, 0.7762, 0.0429], ["O", 0.7472, 0.2846, 0.0069], ["Si", 0.5274, 0.0896, 0.0766], ["Si", 0.7318, 0.0751, 0.6448], ["Si", 0.3393, 0.4977, 0.096], ["O", 0.2842, 0.3392, 0.6993], ["O", 0.8361, 0.4685, 0.9489], ["O", 0.6486, 0.069, 0.1249], ["O", 0.8023, 0.6433, 0.0802], ["N", 0.0559, 0.194, 0.3122], ["O", 0.7875, 0.8392, 0.1534], ["O", 0.0297, 0.9897, 0.2204], ["N", 0.6168, 0.1065, 0.5734], ["O", 0.4139, 0.4614, 0.8048], ["N", 0.1652, 0.7666, 0.0372], ["O", 0.6373, 0.8476, 0.5867], ["O", 0.2629, 0.1306, 0.6981], ["O", 0.2479, 0.679, 0.8371], ["Si", 0.9471, 0.9973, 0.5547], ["N", 0.2064, 0.9136, 0.6509], ["Sr", 0.2001, 0.8629, 0.4291], ["Sr", 0.0792, 0.9502, 0.0294], ["Sr", 0.7243, 0.9513, 0.9847], ["O", 0.249, 0.6832, 0.2632], ["O", 0.5186, 0.2088, 0.0302], ["Sr", 0.9146, 0.6734, 0.5212], ["Sr", 0.973, 0.3594, 0.5843], ["O", 0.4428, 0.4572, 0.0273], ["O", 0.8032, 0.7918, 0.7198], ["O", 0.8841, 0.2391, 0.1682], ["O", 0.9517, 0.2904, 0.9528], ["O", 0.1022, 0.579, 0.1488], ["O", 0.2753, 0.5802, 0.5993], ["O", 0.8977, 0.8719, 0.9079], ["O", 0.1374, 0.9871, 0.8278], ["O", 0.0105, 0.1124, 0.5325], ["Si", 0.6756, 0.8493, 0.7176], ["Si", 0.6637, 0.8372, 0.4547], ["O", 0.5065, 0.0034, 0.971], ["N", 0.3121, 0.6272, 0.0632], ["Sr", 0.3767, 0.7806, 0.7064], ["N", 0.9649, 0.9583, 0.6943], ["Si", 0.7478, 0.5584, 0.1742], ["O", 0.9524, 0.4229, 0.7696], ["Si", 0.1094, 0.1633, 0.4492], ["Si", 0.9788, 0.2916, 0.2524], ["Si", 0.6062, 0.0727, 0.4437], ["Si", 0.4041, 0.5665, 0.5536], ["N", 0.3994, 0.8044, 0.948], ["O", 0.3528, 0.4982, 0.2334], ["O", 0.3063, 0.8992, 0.2327], ["O", 0.1139, 0.6952, 0.4836], ["Si", 0.3137, 0.0049, 0.1582], ["Sr", 0.9766, 0.6727, 0.9726], ["O", 0.8422, 0.4903, 0.4899], ["Si", 0.8155, 0.4338, 0.3753], ["Si", 0.4617, 0.7278, 0.4779], ["O", 0.3807, 0.825, 0.4942]]}, "run_times": ["r²SCAN and HSE06 on the channel's crystal in our DFT code (4 atoms): 11 s on 16 vCPUs (Intel Xeon).", "melt, quench and vibrations of the glass with PET-MAD, 6 runs (117 atoms): 1,943 to 2,346 s each on 4 vCPUs (AMD EPYC).", "r²SCAN relaxation of the glass in our DFT code, 6 runs (117 atoms): 270 to 652 s each on 16 vCPUs (AMD EPYC, Intel Xeon).", "levels of the glass in our DFT code, once with HSE06 and twice with dielectric-dependent PBE0, 6 runs (117 atoms): 281 to 407 s each on 16 vCPUs (Intel Xeon).", "melt and quench of the insulator on the channel with PET-MAD, 10 runs (296 atoms): 750 to 1,705 s each on 16 vCPUs (AMD EPYC, Intel Xeon).", "r²SCAN relaxation of the stack in our DFT code, 10 runs (386 atoms): 484 to 1,129 s each on 16 vCPUs (Intel Xeon)."]}